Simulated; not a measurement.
{"formula": "AgZn2AlTe4", "space_group": "I-42m", "property": "orbital make-up of the electronic states", "method": {"name": "r²SCAN+rVV10, with Löwdin's projections of the states", "program": "our DFT code", "known_error": "In our tests on 61 crystals, our DFT code and VASP agreed within 0.05 eV on a centre and 1 point on a share nine times in ten, but another choice of orbitals often changes a share by 10 to 60% of itself, and typically moves a centre by 0.1 eV, or by 0.3 for an early metal's d and 0.7 for a metal's p."}, "notes": ["Our DFT code projects the states on free atoms' orbitals, made orthogonal by Löwdin's method, and our own script averages over energy, so counts and shares are approximate.", "A shell's centre is the mean energy of the middle 80% of its filled states, over all its element's atoms, and its marks are the means around their 10% and 90% points. Its count includes its share of the bonds, so a formally empty shell has one too.", "In our tests against measurement (in arXiv:1505.05245 and arXiv:2007.11150), r²SCAN put the d states of Zn and Cd 1.6 to 3.2 eV too high.", "Energies are from the valence-band top, and states are counted down to −12 eV, or −17 for Zn 3d, Al 3p, Te 5s and Te 5p. A shell may have gaps between its marks, so its centre is a mean and needn't be a level. Weight in a distant band can pull a mark far out, and the centre too.", "The shares of the highest filled and the lowest empty state are means over any states that are degenerate with them. Those within 0.3 eV can differ, since a flatter band nearby can outweigh that state.", "These states are calculated without spin–orbit coupling, which would split Te 5p.", "The remaining notes are on the crystal's structure and ground state.", "r²SCAN+rVV10 puts Cu's and Ag's filled d levels too high, so such a compound's gap is typically 0.6 to 1.1 eV too narrow, and can close.", "With spin–orbit coupling a gap in r²SCAN+rVV10 is usually too narrow, so it needn't be nearer the real one than the gap without."], "caution": "Some of these results are doubtful; see the notes after them.", "structure": {"cell": {"a": 6.202, "c": 12.132}, "sites": [["Ag", "2a", 0, 0, 0], ["Zn", "4d", 0, 0.5, 0.25], ["Al", "2b", 0, 0, 0.5], ["Te", "8i", 0.2405, 0.2405, 0.3718]], "relaxed_in": "r²SCAN+rVV10", "starting_structure": "a calculated one, made by putting other elements into a structure from the Materials Project or the Crystallography Open Database and relaxing it with the learned potential PET-OMat"}, "values": {"filled_shells": {"Ag 4d": {"electrons_per_atom": 9.9, "centre_eV": -3.65, "lower_mark_eV": -4.4, "upper_mark_eV": -1.8}, "Zn 3d": {"electrons_per_atom": 10.0, "centre_eV": -7.02, "lower_mark_eV": -7.1, "upper_mark_eV": -6.9}, "Al 3p": {"electrons_per_atom": 1.8, "centre_eV": null, "lower_mark_eV": null, "upper_mark_eV": -1.7}, "Te 5s": {"electrons_per_atom": 1.8, "centre_eV": -11.27, "lower_mark_eV": -11.8, "upper_mark_eV": -7.8}, "Te 5p": {"electrons_per_atom": 4.8, "centre_eV": -2.6, "lower_mark_eV": -5.2, "upper_mark_eV": -0.7}}, "shares_within_0.3_eV_of_the_valence_band_top_percent": {"Te 5p": 83, "Ag 4d": 10, "Zn 3d": 2, "Al 3p": 1, "the rest": 4}, "shares_within_0.3_eV_of_the_conduction_band_bottom_percent": {"Te 5s": 23, "Te 5p": 14, "the rest": 62}, "shares_of_the_highest_filled_state_percent": {"Te 5p": 86, "Ag 4d": 9, "Zn 3d": 2, "Al 3p": 1, "the rest": 2}, "shares_of_the_lowest_empty_state_percent": {"Te 5s": 28, "Te 5p": 6, "the rest": 66}}, "ground_state": {"method": "r²SCAN+rVV10", "program": "our DFT code", "energy_above_hull_meV_per_atom": 5, "magnetic_order": "none"}, "notes_on_the_results": {"notes": ["Part of Al 3p lies far down, among the s bands, which pull its lower mark down to −11.3 eV, and can pull its centre too, which comes out at −5.21 eV, so neither is given as a value.", "The rest of the states lies in shells that aren't named, such as most elements' outer s, or in no orbital, as between the atoms. At the conduction-band bottom it is so large that the named shells are a poor description. Most metals' empty p shells aren't projected on, so their neighbours' counts and shares take in part of that weight."]}, "run_times": {"this_property": ["Our DFT code, r²SCAN+rVV10 single point with density of states (8 atoms, 5×5×5 k-mesh, 10×10×10 k-mesh for the density of states): 21 s on 16 vCPUs (AMD EPYC)."]}}